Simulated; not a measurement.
{"formula": "BaNbVO6", "space_group": "P3", "property": "Seebeck coefficient against doping and temperature", "of": {"carriers": "holes"}, "method": {"name": "Boltzmann equation at a constant relaxation time, on r²SCAN's bands with spin–orbit coupling", "program": "The DFT code and BoltzTraP2 26.3.1", "known_error": "In our only tests with gaps over 1 eV in r²SCAN, on three oxides and TiCoSb, whose gaps reach 2.2 eV, it fell short of all 14 measured coefficients, typically by a third."}, "notes": ["BoltzTraP2 interpolated the bands from 64 k-points that symmetry leaves distinct, and misses further points near the edges by about 2 meV.", "Each mass is that of one parabolic band with as many holes and the same conductivity or Seebeck coefficient.", "The values without an axis are for grains of all orientations side by side.", "While one sign of carrier conducts, the coefficient depends on how the relaxation time changes with energy, and not on its length. The second set of values has scattering in proportion to the density of states, which in doped crystals missed measurements by more, nearly always falling short, and sometimes had the wrong sign.", "Doping only moves the Fermi level in the static crystal's bands, which is crude at 10²¹ per cm³. Phonon drag and polarons are left out, and whether the crystal can be so doped or so heated isn't calculated.", "The remaining notes are on the crystal's structure and ground state.", "In our tests on thirteen oxides of pentavalent V, the gap in r²SCAN was from 13% narrower than the measured one to 30% wider, and more often wider."], "caution": "Some of these results are doubtful; see the notes after them.", "values": {"net_doping_per_cm3": [1e+18, 1e+19, 1e+20, 1e+21], "seebeck_coefficient_microvolt_per_K": {"300 K": [609, 412, 231, 126], "600 K": [772, 574, 380, 207], "900 K": [842, 644, 446, 256]}, "seebeck_coefficient_with_scattering_by_density_of_states_microvolt_per_K": {"300 K": [518, 321, 138, 6], "600 K": [648, 450, 255, 82], "900 K": [730, 532, 334, 147]}, "seebeck_coefficient_by_axis_microvolt_per_K": {"a": {"300 K": [609, 413, 230, 122], "600 K": [769, 571, 377, 204], "900 K": [840, 641, 444, 254]}, "c": {"300 K": [608, 411, 233, 136], "600 K": [780, 582, 388, 215], "900 K": [847, 649, 452, 260]}}, "conductivity_over_relaxation_time_1e18_per_ohm_m_s": {"300 K": [0.012, 0.12, 1.1, 8.3], "600 K": [0.007, 0.07, 0.68, 5.9], "900 K": [0.0047, 0.047, 0.46, 4.3]}, "conductivity_over_relaxation_time_by_axis_1e18_per_ohm_m_s": {"a": {"300 K": [0.013, 0.13, 1.2, 9.0], "600 K": [0.0075, 0.075, 0.73, 6.2], "900 K": [0.005, 0.049, 0.49, 4.5]}, "c": {"300 K": [0.0097, 0.096, 0.9, 7.0], "600 K": [0.006, 0.06, 0.59, 5.1], "900 K": [0.0041, 0.041, 0.41, 3.8]}}, "fermi_level_below_the_valence_band_top_eV": {"300 K": [-0.11, -0.05, 0.01, 0.11], "600 K": [-0.32, -0.2, -0.08, 0.05], "900 K": [-0.56, -0.38, -0.2, -0.02]}, "conductivity_mass_in_electron_masses": {"300 K": [2.4, 2.4, 2.5, 3.4], "600 K": [4.0, 4.0, 4.1, 4.8], "900 K": [6.0, 6.0, 6.1, 6.6]}, "seebeck_mass_in_electron_masses": {"300 K": [2.4, 2.5, 2.7, 4.8], "600 K": [4.3, 4.3, 4.4, 5.1], "900 K": [5.0, 5.0, 5.0, 5.1]}, "highest_power_factor_over_relaxation_time_1e10_W_per_m_K2_s": {"300 K": 13, "600 K": 25, "900 K": 28}, "doping_at_that_power_factor_per_cm3": {"300 K": 1e+21, "600 K": 1e+21, "900 K": 1e+21}, "seebeck_coefficient_at_that_power_factor_microvolt_per_K": {"300 K": 126, "600 K": 207, "900 K": 256}, "gap_of_these_bands_eV": 3.02}, "structure": {"cell": {"a": 5.203, "c": 5.691}, "sites": [["Ba", "1a", 0, 0, 0], ["Nb", "1b", "1/3", "2/3", 0.4543], ["V", "1c", "2/3", "1/3", 0.5493], ["O", "3d", 0.3961, 0.0156, 0.3083], ["O", "3d", 0.4084, 0.397, 0.6957]], "relaxed_in": "r²SCAN", "starting_structure": "a calculated one from the Alexandria database"}, "ground_state": {"method": "r²SCAN", "program": "dft", "energy_above_hull_meV_per_atom": 58, "magnetic_order": "none"}, "notes_on_the_results": {"notes": ["The bands have a gap of 3.02 eV, against a gap of 3.04 eV without spin–orbit coupling.", "Within 0.3 eV of their top, the valence bands have maxima at Γ (one valley), at L (3 valleys, 0.14 eV lower), at a point near k = (0.67, −0.33, 0.18) (2 valleys, 0.15 eV lower), at Γ (one valley, 0.21 eV lower) and further off at other points. Here k is in the reciprocal axes of the conventional cell. Valleys with a barrier of under 15 meV between them count as one.", "The highest power factor is sought among the dopings of 10¹⁷ to 10²¹ per cm³ that give the coefficient the carriers' own sign, and leave the Fermi level within 0.5 eV of the gap. At 300, 600 and 900 K it is still rising at one of those limits."]}, "run_times": {"this_property": ["r²SCAN+SOC single point with band energies, 2 runs (9 atoms, 81 k-points): 13 s (bands at 60 k-points) and 15 s (bands at 44 k-points) on 16 vCPUs (Intel Xeon).", "BoltzTraP2, band interpolation and Boltzmann transport (9 atoms, 20 bands, 64 irreducible k-points): 10 s on 4 vCPUs (AMD EPYC).", "BoltzTraP2, band interpolation and search for valleys (9 atoms, 20 bands, 64 irreducible k-points): 4 s on 4 vCPUs (AMD EPYC).", "Together these used 8.4 vCPU-minutes."]}}